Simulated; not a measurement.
{"formula": "BaAu2Sn2", "space_group": "I4/mmm", "property": "plasma frequency and Fermi velocity", "method": {"name": "r²SCAN", "program": "The DFT code and BoltzTraP2 26.3.1", "known_error": "In our tests on 28 metals, its plasma frequencies missed the measured ones by 13% in the median and were mostly too high, most of all in the magnets Fe and FeSn, at 1.7 and 2.6 times the measured."}, "notes": ["BoltzTraP2 interpolated the bands from 387 irreducible k-points. The sums over the Fermi surface are at 300 K, without spin–orbit coupling. The plasma frequency is Drude's, unscreened. All electrons are taken to have one mean free path λ, which isn't calculated. Correlations that make electrons heavier are left out."], "caution": "The crystal's structure or ground state is in some doubt; see the notes after the results.", "structure": {"cell": {"a": 4.75, "c": 11.743}, "sites": [["Ba", "2a", 0, 0, 0], ["Au", "4e", 0, 0, 0.381], ["Sn", "4d", 0, 0.5, 0.25]], "relaxed_in": "r²SCAN", "starting_structure": "a calculated one from the Open Quantum Materials Database"}, "values": {"plasma_frequency_eV": 5.77, "rms_fermi_velocity_1e5_m_per_s": 8.96, "resistivity_times_mean_free_path_1e-16_ohm_m2": 13.6, "lowest_plasma_frequency_eV": 4.02, "highest_plasma_frequency_eV": 6.47, "resistivity_times_mean_free_path_along_best_axis_1e-16_ohm_m2": 11.0, "resistivity_times_mean_free_path_along_worst_axis_1e-16_ohm_m2": 26.0}, "ground_state": {"method": "r²SCAN", "program": "dft", "energy_above_hull_meV_per_atom": 46, "magnetic_order": "none"}, "notes_on_the_results": {"notes": ["The plasma frequency is 6.47 eV in the ab plane and 4.02 along c, with a root mean square of 5.77. On their own k-mesh, these sums have 0.42 states per eV and atom at the Fermi level.", "The resistivity times λ is 11.0 × 10⁻¹⁶ Ω m² in the ab plane and 26.0 along c, with a harmonic mean of 13.6.", "The remaining notes are on the crystal's structure and ground state.", "The crystal lies 46 meV per atom above another structure of this formula, a measured one (COD 4338536) in space group P4/nmm."]}, "run_times": {"this_property": ["r²SCAN single point with band energies, 4 runs (5 atoms, 400 k-points): from 16 s (bands at 65 k-points) to 47 s (bands at 320 k-points) on 4 vCPUs (Intel Xeon), summing to 2.3 min.", "r²SCAN single point with band energies (5 atoms, 400 k-points, bands at 387 k-points): 9 s on 16 vCPUs (Intel Xeon).", "BoltzTraP2, band interpolation and Boltzmann transport, 3 runs (5 atoms, 3 bands): from 8 s (153 irreducible k-points) to 12 s (65 irreducible k-points) on 4 vCPUs (AMD EPYC), summing to 30 s.", "Together these used 14 vCPU-minutes."]}}